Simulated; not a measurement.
{"formula": "LaMoO4", "space_group": "C2/c", "property": "shifts of the vibrations at Γ with pressure", "method": {"name": "harmonic modes at Γ, from force constants by displacements in r²SCAN+U, in cells with 2% less and more volume, with the shape and atoms relaxed, in the same magnetic order", "program": "The DFT code, with our own scripts for the modes and their slopes", "known_error": "We haven't tested a magnet's slopes against measurement, but in 14 insulators without moments, half of 62 measured slopes, all under 10 cm⁻¹ per GPa, were met within 0.4."}, "notes": ["A Grüneisen parameter is −d ln ν/d ln V, and a slope is that times the frequency over the bulk modulus, both at zero pressure and 0 K.", "In our tests, two codes' Grüneisen parameters differed by up to 0.15 for lines above 170 cm⁻¹, and mostly by up to 0.4 for those from 90 to 150, and none under 90 was compared. For a line near 90 cm⁻¹ that pressure softens fast, they were −5.9 and −4.4.", "Polar modes are taken at their transverse frequencies.", "The magnetic order lowers the symmetry, and so splits some lines. Their means are given.", "The cell's angles change too, so the axes' changes needn't add up to the volume's.", "The remaining notes are on the crystal's structure and ground state.", "The gap in r²SCAN+U may be too narrow, but a U on Mo or W can also open a gap in a crystal that is really a metal.", "r²SCAN+U can choose the wrong magnetic order, or give one to a crystal that really has none.", "A U can give moments to a compound with one d electron that really has none, as it does the metal SrVO₃, and VO₂, whose ions really pair."], "caution": "The crystal's structure or ground state is in some doubt; see the notes after the results.", "values": {"highest_mode_slope_cm-1_per_GPa": 3.4, "highest_mode_gruneisen_parameter": 0.56, "least_gruneisen_parameter_of_modes_from_50_cm-1": -0.07, "modes": [{"frequency_cm-1": 108, "symmetry": "Bg", "allowed_in": "Raman", "gruneisen_parameter": 1.8, "slope_cm-1_per_GPa": 1.5, "kinetic_energy_and_motion": "La 71%, Mo 23%"}, {"frequency_cm-1": 113, "symmetry": "Bg", "allowed_in": "Raman", "gruneisen_parameter": 2.0, "slope_cm-1_per_GPa": 1.7, "kinetic_energy_and_motion": "La 78%, Mo 19%"}, {"frequency_cm-1": 130, "symmetry": "Ag", "allowed_in": "Raman", "gruneisen_parameter": 2.6, "slope_cm-1_per_GPa": 2.6, "kinetic_energy_and_motion": "La 59%, Mo 34%"}, {"frequency_cm-1": 140, "symmetry": "Bu", "allowed_in": "infrared", "gruneisen_parameter": 5.1, "slope_cm-1_per_GPa": 5.6, "kinetic_energy_and_motion": "O 76%, La 22%"}, {"frequency_cm-1": 151, "symmetry": "Bu", "allowed_in": "infrared", "gruneisen_parameter": 0.6, "slope_cm-1_per_GPa": 0.7, "kinetic_energy_and_motion": "O 62%, La 31%"}, {"frequency_cm-1": 155, "symmetry": "Au", "allowed_in": "infrared", "gruneisen_parameter": 2.5, "slope_cm-1_per_GPa": 3.0, "kinetic_energy_and_motion": "La 52%, Mo 33%"}, {"frequency_cm-1": 176, "symmetry": "Ag", "allowed_in": "Raman", "gruneisen_parameter": 3.57, "slope_cm-1_per_GPa": 4.9, "kinetic_energy_and_motion": "O 39%, La 35%, Mo 26%"}, {"frequency_cm-1": 179, "symmetry": "Bg", "allowed_in": "Raman", "gruneisen_parameter": 2.3, "slope_cm-1_per_GPa": 3.2, "kinetic_energy_and_motion": "Mo 46%, La 38%, O 15%"}, {"frequency_cm-1": 184, "symmetry": "Bu", "allowed_in": "infrared", "gruneisen_parameter": 3.4, "slope_cm-1_per_GPa": 4.9, "kinetic_energy_and_motion": "Mo 40%, O 35%, La 25%"}, {"frequency_cm-1": 195, "symmetry": "Bg", "allowed_in": "Raman", "gruneisen_parameter": 2.48, "slope_cm-1_per_GPa": 3.7, "kinetic_energy_and_motion": "O 50%, Mo 45%; shifts MoO₄ groups"}, {"frequency_cm-1": 201, "symmetry": "Au", "allowed_in": "infrared", "gruneisen_parameter": 4.12, "slope_cm-1_per_GPa": 6.4, "kinetic_energy_and_motion": "O 85%; bends MoO₄ groups"}, {"frequency_cm-1": 204, "symmetry": "Bu", "allowed_in": "infrared", "gruneisen_parameter": 1.42, "slope_cm-1_per_GPa": 2.2, "kinetic_energy_and_motion": "O 40%, Mo 34%, La 26%"}, {"frequency_cm-1": 214, "symmetry": "Ag", "allowed_in": "Raman", "gruneisen_parameter": 0.84, "slope_cm-1_per_GPa": 1.4, "kinetic_energy_and_motion": "O 91%; turns MoO₄ groups"}, {"frequency_cm-1": 253, "symmetry": "Au", "allowed_in": "infrared", "gruneisen_parameter": 0.29, "slope_cm-1_per_GPa": 0.6, "kinetic_energy_and_motion": "O 97%; turns MoO₄ groups"}, {"frequency_cm-1": 273, "symmetry": "Bg", "allowed_in": "Raman", "gruneisen_parameter": 1.45, "slope_cm-1_per_GPa": 3.1, "kinetic_energy_and_motion": "O 90%; turns MoO₄ groups"}, {"frequency_cm-1": 279, "symmetry": "Ag", "allowed_in": "Raman", "gruneisen_parameter": 1.16, "slope_cm-1_per_GPa": 2.5, "kinetic_energy_and_motion": "O 85%; bends MoO₄ groups"}, {"frequency_cm-1": 304, "symmetry": "Bu", "allowed_in": "infrared", "gruneisen_parameter": 1.33, "slope_cm-1_per_GPa": 3.1, "kinetic_energy_and_motion": "O 93%; stretches La–O"}, {"frequency_cm-1": 333, "symmetry": "Bg", "allowed_in": "Raman", "gruneisen_parameter": 0.96, "slope_cm-1_per_GPa": 2.5, "kinetic_energy_and_motion": "O 67%, Mo 30%"}, {"frequency_cm-1": 333, "symmetry": "Ag", "allowed_in": "Raman", "gruneisen_parameter": 1.1, "slope_cm-1_per_GPa": 2.9, "kinetic_energy_and_motion": "O 98%; bends MoO₄ groups"}, {"frequency_cm-1": 354, "symmetry": "Bu", "allowed_in": "infrared", "gruneisen_parameter": 1.13, "slope_cm-1_per_GPa": 3.1, "kinetic_energy_and_motion": "O 92%; stretches La–O"}, {"frequency_cm-1": 363, "symmetry": "Bg", "allowed_in": "Raman", "gruneisen_parameter": 1.33, "slope_cm-1_per_GPa": 3.7, "kinetic_energy_and_motion": "O 95%; bends MoO₄ groups"}, {"frequency_cm-1": 393, "symmetry": "Bg", "allowed_in": "Raman", "gruneisen_parameter": 1.16, "slope_cm-1_per_GPa": 3.5, "kinetic_energy_and_motion": "O 99%; stretches La–O"}, {"frequency_cm-1": 411, "symmetry": "Ag", "allowed_in": "Raman", "gruneisen_parameter": 1.23, "slope_cm-1_per_GPa": 3.9, "kinetic_energy_and_motion": "O 97%; bends MoO₄ groups"}, {"frequency_cm-1": 419, "symmetry": "Au", "allowed_in": "infrared", "gruneisen_parameter": 0.95, "slope_cm-1_per_GPa": 3.1, "kinetic_energy_and_motion": "O 91%; bends MoO₄ groups"}, {"frequency_cm-1": 463, "symmetry": "Au", "allowed_in": "infrared", "gruneisen_parameter": 0.83, "slope_cm-1_per_GPa": 3.0, "kinetic_energy_and_motion": "O 97%; bends MoO₄ groups"}, {"frequency_cm-1": 559, "symmetry": "Bu", "allowed_in": "infrared", "gruneisen_parameter": -0.07, "slope_cm-1_per_GPa": -0.3, "kinetic_energy_and_motion": "O 76%, Mo 23%; stretches Mo–O antisymmetrically"}, {"frequency_cm-1": 581, "symmetry": "Bg", "allowed_in": "Raman", "gruneisen_parameter": 0.45, "slope_cm-1_per_GPa": 2.0, "kinetic_energy_and_motion": "O 93%; stretches Mo–O antisymmetrically"}, {"frequency_cm-1": 586, "symmetry": "Au", "allowed_in": "infrared", "gruneisen_parameter": 0.91, "slope_cm-1_per_GPa": 4.2, "kinetic_energy_and_motion": "O 93%; stretches Mo–O antisymmetrically"}, {"frequency_cm-1": 617, "symmetry": "Ag", "allowed_in": "Raman", "gruneisen_parameter": 0.08, "slope_cm-1_per_GPa": 0.4, "kinetic_energy_and_motion": "O 85%; stretches Mo–O antisymmetrically"}, {"frequency_cm-1": 628, "symmetry": "Bu", "allowed_in": "infrared", "gruneisen_parameter": 0.54, "slope_cm-1_per_GPa": 2.6, "kinetic_energy_and_motion": "O 84%, Mo 16%; stretches Mo–O antisymmetrically"}, {"frequency_cm-1": 674, "symmetry": "Bg", "allowed_in": "Raman", "gruneisen_parameter": 0.6, "slope_cm-1_per_GPa": 3.1, "kinetic_energy_and_motion": "O 81%, Mo 18%; stretches Mo–O antisymmetrically"}, {"frequency_cm-1": 768, "symmetry": "Au", "allowed_in": "infrared", "gruneisen_parameter": 0.44, "slope_cm-1_per_GPa": 2.6, "kinetic_energy_and_motion": "O 100%; stretches Mo–O symmetrically"}, {"frequency_cm-1": 786, "symmetry": "Ag", "allowed_in": "Raman", "gruneisen_parameter": 0.56, "slope_cm-1_per_GPa": 3.4, "kinetic_energy_and_motion": "O 97%; stretches Mo–O symmetrically"}], "bulk_modulus_GPa": 129, "percent_change_of_axes_for_1_percent_of_volume": {"a": 0.38, "b": 0.46, "c": 0.3}}, "structure": {"cell": {"a": 7.211, "b": 11.551, "c": 5.152, "beta": 129.69}, "sites": [["La", "4e", 0, 0.1333, 0.25], ["Mo", "4e", 0, 0.5966, 0.25], ["O", "8f", 0.1381, 0.2986, 0.6446], ["O", "8f", 0.2298, 0.4655, 0.187]], "relaxed_in": "r²SCAN+U (U = 2.7 eV on Mo)", "starting_structure": "a calculated one from the Alexandria database"}, "ground_state": {"method": "r²SCAN+U", "program": "dft", "energy_above_hull_meV_per_atom": 10, "magnetic_order": "antiferromagnetic"}, "notes_on_the_results": {"notes": ["A separate calculation of its harmonic spectrum, by frozen waves, found no imaginary mode at its own wavevectors.", "The remaining notes are on the crystal's structure and ground state.", "Learned potentials relaxed some other structures of this formula and put them higher, and DFT didn't calculate them, so one may still be lower.", "A U works against bonds between atoms of Mo or W, and favours moments in their place: in our tests with r²SCAN, it removed the pairs of MoO₂'s measured structure, and took the real La₂Mo₂O₇ from 9 to 67 meV per atom above the hull. Here such atoms have moments and lie near enough to bond, so those moments, the structure and any gap may be false, and the crystal may seem more stable than it is."]}, "run_times": {"this_property": ["r²SCAN+U relaxation in a fixed cell, 9 runs (24 atoms, 126 k-points, spin-polarised): from 86 s (5 steps) to 2.8 min (6 steps) on 16 vCPUs, summing to 18 min.", "r²SCAN+U finite-difference Γ-point phonons with their ground state, 3 runs (24 atoms, 80 k-points, spin-polarised): 10 to 30 min each on 16 vCPUs, summing to 67 min.", "Together these used 23 vCPU-hours."]}}